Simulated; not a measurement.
{"formula": "MnNi4", "space_group": "Immm", "property": "electric field gradients and quadrupole couplings", "method": {"name": "r²SCAN", "program": "our DFT code", "known_error": "In our tests on 74 crystals, none a known magnet or with a U, 83 quadrupole couplings lay typically 10% from the measured ones, but small ones can be far off, and in four salts with nearly degenerate d orbitals Fe's Mössbauer splittings were mostly 1.6 to 3 times too large."}, "notes": ["The gradients are for atoms at rest. Vzz is the tensor's principal value of largest size. A coupling is the size of eQVzz/h, for the isotope's tabulated quadrupole moment Q (Stone, IAEA, INDC(NDS)-0833, 2021). A site's number counts its element's sites in the structure's order.", "The gradients are those of the magnetic state, whose order, uneven filling of the orbitals or slight distortion can give a site a gradient or an asymmetry that the structure's symmetry forbids. Where it makes a site's atoms differ, the largest is given. An NQR line leaves out the hyperfine field of that order, which would split it.", "The remaining notes are on the crystal's structure and ground state.", "Another structure of this formula, one from Alexandria in space group I4/m, lies 20 meV per atom below the crystal.", "r²SCAN can give a metal moments that are too large, or that the real one lacks, and can choose the wrong order."], "caution": "Some of these results are doubtful; see the notes after them.", "values": {"sites": {"Mn": {"Vzz_1e21_V_per_m2": 0.75, "asymmetry": 0.66, "Vzz_axis": "along a (towards a neighbouring Mn)", "isotope": "55Mn", "quadrupole_coupling_size_MHz": 6.02, "highest_NQR_line_MHz": 1.68}, "Ni1": {"Vzz_1e21_V_per_m2": -1.44, "asymmetry": 0.19, "isotope": "61Ni", "quadrupole_coupling_size_MHz": 5.66, "highest_NQR_line_MHz": 2.84}, "Ni2": {"Vzz_1e21_V_per_m2": -4.06, "asymmetry": 0.45, "isotope": "61Ni", "quadrupole_coupling_size_MHz": 15.9, "highest_NQR_line_MHz": 8.22}}}, "structure": {"cell": {"a": 2.574, "b": 3.417, "c": 12.697}, "sites": [["Mn", "2a", 0, 0, 0], ["Ni", "4i", 0, 0, 0.2025], ["Ni", "4i", 0, 0, 0.3948]], "relaxed_in": "r²SCAN", "starting_structure": "a calculated one from the Alexandria database"}, "ground_state": {"method": "r²SCAN", "program": "our DFT code", "energy_above_hull_meV_per_atom": 74, "magnetic_order": "ferromagnetic"}, "notes_on_the_results": {"notes": ["By Löwdin's projections, Mn's d orbitals hold 5.70 electrons, and dxy + dx²−y² − (dxz + dyz)/2 − dz² is +0.01, with z along the axis of Vzz. These counts move charge from anions to cations, so they compare only between sites with like neighbours, and to about 0.03 electron. A positive imbalance makes Vzz more positive, but uneven p orbitals, which aren't counted, often outweigh it.", "The gradient at Ni1 and Ni2 is less sure than the known error says. In our repeats of gradients over 0.3 × 10²¹ V/m² that passed our other checks, our DFT code's and VASP's sizes differed by over a quarter at 17 of 48 sites of Ni and 12 of 44 of Ir, against 4% of all others.", "At Ni1 and Ni2, a coarser mesh of k-points may change the gradient by up to a quarter, or by 0.04 × 10²¹ V/m² where it is small."]}, "run_times": {"this_property": ["Our DFT code, r²SCAN single point with electric field gradients, 2 runs (5 atoms, spin-polarised): 43 s (3,125 k-points) and 79 s (7,500 k-points) on 16 vCPUs (AMD EPYC).", "Our DFT code, r²SCAN single point (5 atoms, 1,620 k-points, spin-polarised): 94 s on 4 vCPUs (AMD EPYC).", "Together these used 39 vCPU-minutes."]}}